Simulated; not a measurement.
{"formula": "La2Sn", "space_group": "I4/mmm", "property": "plasma frequency and Fermi velocity", "method": {"name": "r²SCAN", "program": "The DFT code and BoltzTraP2 26.3.1", "known_error": "In our tests on 28 metals, its plasma frequencies missed the measured ones by 13% in the median and were mostly too high, most of all in the magnets Fe and FeSn, at 1.7 and 2.6 times the measured."}, "notes": ["BoltzTraP2 interpolated the bands from 2186 irreducible k-points. The sums over the Fermi surface are at 300 K, without spin–orbit coupling, averaged over magnetic domains. The plasma frequency is Drude's, unscreened. All electrons are taken to have one mean free path λ, which isn't calculated. Correlations that make electrons heavier are left out.", "These are the figures of the magnetic order that is given, and can change much with that order.", "The remaining notes are on the crystal's structure and ground state.", "r²SCAN can give a metal moments that are too large, or that the real one lacks, and can choose the wrong order."], "caution": "The crystal's structure or ground state is in some doubt; see the notes after the results.", "structure": {"cell": {"a": 4.313, "c": 10.318}, "sites": [["La", "4e", 0, 0, 0.3495], ["Sn", "2a", 0, 0, 0]], "relaxed_in": "r²SCAN", "starting_structure": "a calculated one from the Alexandria database"}, "values": {"plasma_frequency_eV": 2.0, "rms_fermi_velocity_1e5_m_per_s": 3.35, "resistivity_times_mean_free_path_1e-16_ohm_m2": 45.0, "lowest_plasma_frequency_eV": 1.78, "highest_plasma_frequency_eV": 2.1, "resistivity_times_mean_free_path_along_best_axis_1e-16_ohm_m2": 42.2, "resistivity_times_mean_free_path_along_worst_axis_1e-16_ohm_m2": 52.2}, "ground_state": {"method": "r²SCAN", "program": "dft", "energy_above_hull_meV_per_atom": 47, "magnetic_order": "antiferromagnetic"}, "notes_on_the_results": {"notes": ["The plasma frequency is 2.10 eV in the ab plane and 1.78 along c, with a root mean square of 2.00. On their own k-mesh, these sums have 0.44 states per eV and atom at the Fermi level.", "The resistivity times λ is 42.2 × 10⁻¹⁶ Ω m² in the ab plane and 52.2 along c, with a harmonic mean of 45.0.", "The remaining notes are on the crystal's structure and ground state.", "Another structure of this formula, one from Alexandria in space group Pnma, lies 46 meV per atom below the crystal.", "In its magnetic order, a distortion strains the crystal by up to 0.4%, which is averaged out in the structure that is given."]}, "run_times": {"this_property": ["r²SCAN single point with band energies, 8 runs (6 atoms, 1,152 k-points, spin-polarised): from 51 s (bands at 320 k-points) to 3.1 min (bands at 1,093 k-points) on 16 vCPUs, summing to 13 min.", "BoltzTraP2, band interpolation and Boltzmann transport, 4 runs (6 atoms, 12 bands): from 3 s (134 irreducible k-points) to 21 s (2,186 irreducible k-points) on 4 vCPUs (AMD EPYC), summing to 33 s.", "Together these used 3.4 vCPU-hours."]}}